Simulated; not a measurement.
{"formula": "Mg2Pd3Sn", "space_group": "Cmmm", "property": "Mössbauer parameters", "of": {"nucleus": "119Sn"}, "method": {"name": "r²SCAN", "program": "dft", "known_error": "In our tests its isomer shifts missed 27 measured ones by 0.12 mm/s on average, and its splittings were typically a quarter off, and too large for tin(II)."}, "notes": ["The parameters are for atoms at rest. Velocities are for the γ ray of 23.87 keV. The splitting has the sign of eQVzz, for the excited level's tabulated quadrupole moment Q of −132 mb (Stone, IAEA, INDC(NDS)-0833, 2021).", "The isomer shift is against CaSnO₃ or SnO₂, from the density at the nucleus by a straight line that is fitted to the measured shifts of 27 sites. How well it ranks similar crystals hasn't been tested.", "Spin–orbit coupling is left out, which can move the gradients at and beside Sn. In our tests it moved some heavy elements' by next to nothing, and Bi's in Bi₂Se₃ by over half."], "structure": {"cell": {"a": 4.453, "b": 13.404, "c": 3.315}, "sites": [["Mg", "4i", 0, 0.3299, 0], ["Pd", "2c", 0.5, 0, 0.5], ["Pd", "4j", 0, 0.1655, 0.5], ["Sn", "2a", 0, 0, 0]], "relaxed_in": "r²SCAN", "starting_structure": "a calculated one from the Alexandria database"}, "values": {"sites": {"Sn": {"isomer_shift_mm_per_s": 1.49, "quadrupole_splitting_mm_per_s": -0.67, "Vzz_1e21_V_per_m2": 8.1, "asymmetry": 0.06, "Vzz_axis": "along c"}}}, "ground_state": {"method": "r²SCAN", "program": "dft", "energy_above_hull_meV_per_atom": 34, "magnetic_order": "none"}, "notes_on_the_results": {"notes": ["By Löwdin's projections, Sn's valence shell holds 1.41 s and 3.11 p electrons, of which the p orbital along the axis of Vzz holds 0.88 electrons, and the two across it 1.12 each on average. These counts move charge from anions to cations, so they compare only between sites with like neighbours, and to about 0.03 electron. In our tests such counts followed large changes of a gradient, but not always those of about 10%. In a few test crystals an s electron was worth about +3.6 mm/s of shift, and a p electron −0.4.", "The remaining notes are on the crystal's structure and ground state.", "The crystal lies 34 meV per atom above another structure of this formula, one from Alexandria in space group P-3m1."]}, "run_times": {"this_property": ["r²SCAN single point with electric field gradients (6 atoms, 3,888 k-points): 23 s on 16 vCPUs (Intel Xeon).", "r²SCAN single point with electric field gradients (6 atoms, 1,920 k-points): 35 s on 4 vCPUs (Intel Xeon).", "r²SCAN single point (6 atoms, 864 k-points): 20 s on 4 vCPUs (Intel Xeon).", "Together these used 9.8 vCPU-minutes."]}}